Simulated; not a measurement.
{"formula": "Zn7Al", "space_group": "P-6m2", "property": "plasma frequency and Fermi velocity", "method": {"name": "r²SCAN", "program": "The DFT code and BoltzTraP2 26.3.1", "known_error": "In our tests on 28 metals, its plasma frequencies missed the measured ones by 13% in the median and were mostly too high, most of all in the magnets Fe and FeSn, at 1.7 and 2.6 times the measured."}, "notes": ["BoltzTraP2 interpolated the bands from 2280 irreducible k-points. The sums over the Fermi surface are at 300 K, without spin–orbit coupling. The plasma frequency is Drude's, unscreened. All electrons are taken to have one mean free path λ, which isn't calculated. Correlations that make electrons heavier are left out."], "values": {"plasma_frequency_eV": 7.77, "rms_fermi_velocity_1e5_m_per_s": 12.4, "resistivity_times_mean_free_path_1e-16_ohm_m2": 11.2, "lowest_plasma_frequency_eV": 6.71, "highest_plasma_frequency_eV": 9.56, "resistivity_times_mean_free_path_along_best_axis_1e-16_ohm_m2": 8.4, "resistivity_times_mean_free_path_along_worst_axis_1e-16_ohm_m2": 13.4}, "structure": {"cell": {"a": 5.231, "c": 4.987}, "sites": [["Zn", "1a", 0, 0, 0], ["Zn", "3j", 0.5004, 0.4996, 0], ["Zn", "3k", 0.8333, 0.1667, 0.5], ["Al", "1d", "1/3", "2/3", 0.5]], "relaxed_in": "r²SCAN", "starting_structure": "a calculated one, made by putting other elements into a structure from the Materials Project or the Crystallography Open Database and relaxing it with the learned potential PET-OMat"}, "ground_state": {"method": "r²SCAN", "program": "dft", "energy_above_hull_meV_per_atom": 28, "magnetic_order": "none"}, "notes_on_the_results": {"notes": ["The plasma frequency is 6.71 eV in the ab plane and 9.56 along c, with a root mean square of 7.77. On their own k-mesh, these sums have 0.22 states per eV and atom at the Fermi level.", "The resistivity times λ is 13.4 × 10⁻¹⁶ Ω m² in the ab plane and 8.40 along c, with a harmonic mean of 11.2."]}, "run_times": {"this_property": ["r²SCAN single point with band energies, 2 runs (8 atoms, 8×8×8 k-mesh): 15 s (bands at 72 k-points) and 18 s (bands at 147 k-points) on 4 vCPUs (AMD EPYC).", "r²SCAN single point with band energies, 7 runs (8 atoms, 8×8×8 k-mesh): from 12 s (bands at 360 k-points) to 36 s (bands at 2,280 k-points) on 16 vCPUs (AMD EPYC), summing to 1.9 min.", "BoltzTraP2, band interpolation and Boltzmann transport, 5 runs (8 atoms, 8 bands): from 11 s (72 irreducible k-points) to 51 s (2,280 irreducible k-points) on 4 vCPUs (AMD EPYC), summing to 1.8 min.", "Together these used 40 vCPU-minutes."]}}